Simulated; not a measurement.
{"formula": "BaPbHgO2Br2", "space_group": "Cm", "property": "effective masses", "method": {"name": "r²SCAN+rVV10 without spin–orbit coupling or phonons, as the bare bands' conductivity masses, averaged over each edge's carriers at 300 K", "program": "The DFT code and BoltzTraP2 26.3.1", "known_error": "Without spin–orbit coupling, masses in compounds of Tl, Pb, Bi, Po or At can be far off, and in our tests on two lead chalcogenides were about four times the measured ones or more."}, "notes": ["A carrier's mass is the harmonic mean over directions.", "The distance to the next band is the least at one k-point, among the states within 0.1 eV of the edge.", "Spin–orbit coupling on its heavy atoms can change the masses markedly.", "Coordinates of k are in the reciprocal axes of the conventional cell.", "The remaining notes are on the crystal's structure and ground state.", "The gap in r²SCAN+rVV10 is typically 20 to 30% too narrow, by our tests.", "With spin–orbit coupling a gap in r²SCAN+rVV10 is usually too narrow, so it needn't be nearer the real one than the gap without."], "caution": "Some of these results are doubtful; see the notes after them.", "values": {"electron_mass_mₑ": 0.84, "electron_masses_by_direction_mₑ": {"at 14° from the normal to the ab plane": 0.6, "along b": 0.66, "at 14° from a": 2.5}, "electron_density_of_states_mass_mₑ": 0.97, "effective_density_of_conduction_states_at_300_K_per_cm3": 2.4e+19, "conduction_bottom_at": "zone-boundary point k = (0, 0, 0.5)", "distance_to_the_next_conduction_band_eV": 0.92, "hole_mass_mₑ": 2.7, "hole_masses_by_direction_mₑ": {"at 3° from a": 1.4, "along b": 5.2, "at 3° from the normal to the ab plane": 5.8}, "hole_density_of_states_mass_mₑ": 6.8, "effective_density_of_valence_states_at_300_K_per_cm3": 4.5e+20, "valence_top_at": "zone-boundary point k = (1, 0, 0)", "distance_to_the_next_valence_band_eV": 0.27}, "structure": {"cell": {"a": 11.955, "b": 4.117, "c": 8.269, "beta": 122.51}, "sites": [["Ba", "2a", 0, 0, 0], ["Pb", "2a", 0.3731, 0, 0.5222], ["Hg", "2a", 0.1763, 0, 0.7279], ["O", "2a", 0.3649, 0, 0.7928], ["O", "2a", 0.9885, 0, 0.666], ["Br", "2a", 0.6021, 0, 0.3809], ["Br", "2a", 0.7495, 0, 0.0779]], "relaxed_in": "r²SCAN+rVV10", "starting_structure": "a calculated one from the Open Quantum Materials Database"}, "ground_state": {"method": "r²SCAN+rVV10", "program": "dft", "energy_above_hull_meV_per_atom": 0, "magnetic_order": "none"}, "notes_on_the_results": {"notes": ["HSE06 puts the valence top at zone-boundary point k = (0, 0, 0.5), so the holes' masses may differ from these."]}, "run_times": {"this_property": ["r²SCAN+rVV10 single point with band energies, 2 runs (7 atoms, 60 k-points): 14 s (bands at 1 k-point) and 41 s (bands at 86 k-points) on 4 vCPUs (Intel Xeon).", "r²SCAN+rVV10 single point with band energies, 4 runs (7 atoms, 60 k-points): from 6 s (bands at 257 k-points) to 8 s (bands at 320 k-points) on 16 vCPUs (AMD EPYC), summing to 28 s.", "BoltzTraP2, band interpolation and Boltzmann transport (7 atoms, 3 bands, 600 irreducible k-points): 9 s on 4 vCPUs (AMD EPYC).", "Together these used 12 vCPU-minutes."]}}